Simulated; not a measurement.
{"formula": "(NO2)BF4", "space_group": "P2_1/c", "property": "refractive index and optical absorption", "method": {"name": "r²SCAN+rVV10 by independent particles, moved to HSE06's gap, without excitons, local fields, phonons or spin–orbit coupling", "program": "dft", "known_error": "In our tests on three crystals of molecules or rare-gas atoms the refractive index was 6 to 9% too high, partly because their relaxed cells are denser than the measured ones."}, "notes": ["Local fields, which are strong in a molecule or a molecular ion, would lower the index most along its bonds, and can halve the birefringence.", "The onsets rest on HSE06's gap, which is too narrow in such crystals, and leave out excitons, which lower a real edge and so take back much of that error, or reverse it. In our two tests, that gap lay 0.3 and 0.4 eV above the measured edge of absorption.", "Coordinates of k are in the reciprocal axes of the conventional cell.", "The remaining notes are on the crystal's structure and ground state.", "In a crystal of molecules, the gap in r²SCAN+rVV10 was typically 35 to 45% narrower than by G₀W₀ in our tests."], "values": {"refractive_index_at_long_wavelengths": 1.46, "electronic_permittivity": 2.14, "refractive_index_at_589_nm": 1.47, "refractive_index_at_589_nm_by_polarisation": {"at 50° from a": 1.35, "along b": 1.4, "at 37° from c": 1.65}, "birefringence_at_long_wavelengths": 0.281, "birefringence_at_589_nm": 0.293, "abbe_number": 60, "onset_of_direct_absorption_at_1_per_μm_eV": 5.95, "onset_above_band_gap_eV": 0.01, "onset_of_direct_absorption_at_10_per_μm_eV": 6.1, "direct_absorption_at_589_nm_per_μm": 0, "efficiency_of_an_ideal_solar_cell_0.5_μm_thick_by_direct_absorption_percent": 0.0}, "structure": {"cell": {"a": 6.394, "b": 6.735, "c": 8.971, "beta": 102.97}, "sites": [["B", "4e", 0.2343, 0.1907, 0.4931], ["N", "4e", 0.2695, 0.7235, 0.2679], ["O", "4e", 0.1717, 0.6591, 0.3443], ["O", "4e", 0.3689, 0.7126, 0.6921], ["F", "4e", 0.0443, 0.2062, 0.9321], ["F", "4e", 0.2149, 0.0911, 0.6265], ["F", "4e", 0.276, 0.0545, 0.3852], ["F", "4e", 0.4037, 0.1728, 0.0295]], "relaxed_in": "r²SCAN+rVV10", "starting_structure": "a measured one from the Crystallography Open Database"}, "ground_state": {"method": "r²SCAN+rVV10", "program": "dft", "energy_above_hull_meV_per_atom": 0, "magnetic_order": "none"}, "notes_on_the_results": {"notes": ["Every transition is moved up by 1.77 eV, which makes the least direct gap 5.95 eV, as in HSE06. That is also its band gap, to within 0.02 eV.", "The transition across r²SCAN+rVV10's least direct gap, at the zone-boundary point k = (0, 0.5, 0), is weak: its Kane energy 2|p|²/m is 0.02 eV, as a mean over polarisations. Several states lie at each end, and the Kane energy is summed over those at one end. No transition at that point up to 3.0 eV higher has a mean Kane energy of 1 eV.", "The polarisations' onsets lie close together: their spread, from where one reaches 1 per μm to where all do, is 0.07 eV.", "Up to 13 eV, the mean ε₂, smoothed by 0.1 eV, has 5 peaks, of which the lowest in energy and the most prominent are 0.86 at 6.2 eV, 0.59 at 7.1 eV, 0.74 at 7.6 eV and 9.0 at 9.7 eV."]}, "run_times": {"this_property": ["HSE06 single point with band energies (32 atoms, 18 k-points, bands at 7 k-points): 57 s on 16 vCPUs (AMD EPYC).", "r²SCAN+rVV10 single point with independent-particle optics (32 atoms, 48 k-points, 24-point k-mesh for the optics, 182 bands, k·p interpolation between the k-points): 17 s on 16 vCPUs (AMD EPYC).", "r²SCAN+rVV10 single point with independent-particle optics (32 atoms, 48 k-points, 1 k-point for the optics, 52 empty bands): 12 s on 16 vCPUs (AMD EPYC).", "Together these used 23 vCPU-minutes."]}}